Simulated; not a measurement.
{"formula": "MgAuF5", "space_group": "P-1", "property": "lattice thermal conductivity", "of": {"temperature_K": 600}, "method": {"name": "the phonons' Boltzmann equation with three-phonon, four-phonon and isotope scattering, and wave-like tunnelling between branches, on forces from r²SCAN", "program": "The DFT code, phono3py 4.13 and FourPhonon 1.3, with our own scripts for the force constants", "known_error": "In our tests near 300 K, some in PBEsol, crystals that were too anharmonic for this method or had imaginary modes came out at 0.3 to 4 times the measured value."}, "notes": ["The crystal is taken as perfectly ordered, and any mixing of its elements on one kind of site, as in a solid solution, would usually lower the conductivity, and greatly if their masses differ widely.", "An element's sites are numbered in the order in which the structure lists them.", "Wavevectors q are in the reciprocal axes of the conventional cell.", "The values leave out spin–orbit coupling.", "The remaining notes are on the crystal's structure and ground state.", "In our tests on compounds of Rh, Ir, Pd, Pt or Au with oxygen or a halogen, the gap in r²SCAN was typically 30 to 50% narrower than HSE06's, which may itself be too wide."], "caution": "Some of these results are doubtful; see the notes after them.", "values": {"conductivity_W_per_m_K": null}, "structure": {"cell": {"a": 3.807, "b": 4.985, "c": 5.4, "alpha": 91.22, "beta": 97.67, "gamma": 109.53}, "sites": [["Mg", "1a", 0, 0, 0], ["Au", "1g", 0, 0.5, 0.5], ["F", "1d", 0.5, 0, 0], ["F", "2i", 0.14, 0.3629, 0.8157], ["F", "2i", 0.1842, 0.2353, 0.3363]], "relaxed_in": "r²SCAN", "starting_structure": "a calculated one, made by putting other elements into a structure from the Materials Project or the Crystallography Open Database and relaxing it with the learned potential PET-OMat"}, "ground_state": {"method": "r²SCAN", "program": "dft", "energy_above_hull_meV_per_atom": 17, "magnetic_order": "none"}, "notes_on_the_results": {"notes": ["The conductivity isn't settled, since at 600 K the calculated widths of its phonons are on average 8.6% of their frequencies, and we trust this perturbation theory only up to 8%. The fitted force constants give no imaginary phonon.", "The solution itself came to 2.26 W/(m K), as a mean over directions. That and the figures below may be far off, and count as no values. In our tests, crystals that were too anharmonic mostly came out at 0.4 to 0.9 times their measured conductivities, but CuI at 4 times. The force constants were fitted to the forces in 206 randomly displaced supercells, with Born charges found by perturbation theory with r²SCAN.", "By direction, the solution came to 2.72 W/(m K) along a, 2.30 along b and 2.35 along c, and its principal values are 1.39, 2.30 and 3.08. The lowest lies 31° from the normal to a and c.", "The heat capacity is 2.87 MJ/(m³ K). In displacements as large as classical thermal motion's, the cubic forces are 25% of the harmonic ones. The strongest bonds set that figure, which says little of a loosely held atom. Over all the modes, most of which carry little heat, the phonons' widths are on average 8.6% of their frequencies. Four-phonon collisions make 23% of the scattering of those that carry the heat.", "Half of the heat is carried by phonons below 59 cm⁻¹, and nine tenths below 375, in a spectrum that reaches 670 and whose widest gap runs from 465 to 501. Half is carried by free paths of over 4.3 nm, in modes that hold 3.3% of the heat capacity. Half is carried by phonons that are faster than 2.4 km/s, and half by those that live longer than 2.2 ps. These medians follow whichever modes still carry the heat, so more scattering can raise them. Those figures are of the mean over directions. In the worst one, half of the heat is carried by modes that hold 2.8% of the heat capacity, and the carriers' velocities have a median component that way of 1.4 km/s, and their lifetimes a median of 1.8 ps. In the best, those are 2.0%, 2.2 km/s and 2.3 ps.", "By frequency, in steps of 50 cm⁻¹ from zero, the shares of the heat are 41, 25, 5, 5, 4, 5, 3, 3, 3 and 2%, with 4% above 500. By branch, counted from the lowest at each wavevector, the first 6 carry 21, 24, 20, 2, 2 and 2%, and the other 15 together 28%.", "These are the 8 modes with the largest shares of the heat on this mesh of 1,815 wavevectors, each with its number of equivalent wavevectors, its frequency, speed and lifetime, and their joint share: branch 3 at q = (0, 1/11, 0), ×2, 19 cm⁻¹, 4.4 km/s, 16 ps, 1.6%; branch 3 at q = (0, 0, 1/11), ×2, 21 cm⁻¹, 4.4 km/s, 14 ps, 1.3%; branch 2 at q = (0, 0, 1/11), ×2, 18 cm⁻¹, 3.6 km/s, 14 ps, 0.8%; branch 2 at q = (0, 1/11, 0), ×2, 17 cm⁻¹, 3.7 km/s, 12 ps, 0.8%; branch 3 at q = (1/15, −1/11, 0), ×2, 30 cm⁻¹, 4.0 km/s, 9.5 ps, 0.8%; branch 3 at q = (1/15, 0, −1/11), ×2, 31 cm⁻¹, 4.1 km/s, 8.9 ps, 0.7%; branch 3 at q = (1/15, 0, 0), ×2, 28 cm⁻¹, 4.0 km/s, 8.1 ps, 0.7%; branch 1 at q = (1/15, 0, 0), ×2, 7 cm⁻¹, 2.0 km/s, 32 ps, 0.6%. The modes nearest Γ also stand for the longer waves that the mesh misses, so their shares, and those of the lowest frequencies, depend on the mesh. The four-phonon rates are sampled at random, so the lifetime and share of a mode that is scattered mostly that way can be far off.", "It would be 26% higher without four-phonon scattering, the same with one isotope of each element, and 2% lower by relaxation times, which treat every collision as resisting the flow. Tunnelling between modes gives 21% of it, or 0.48 W/(m K), which is left out of the shares of the heat above. Our own correction for the longest sound waves, which phono3py's mesh samples poorly, gives 5% of the conductivity. In grains of 100 nm, whose walls scatter every phonon, it is 2.09 W/(m K), or 92% as much. That includes 0.48 W/(m K) of tunnelling, which was calculated again with the walls' scattering added to the modes' widths. Of the heat in those grains, tunnelling aside, half is carried below 64 cm⁻¹ and nine tenths below 377, and the lowest three branches carry 61%. With tunnelling, the conductivity within such a grain is 2.54 W/(m K) along a, 2.10 along b and 2.16 along c. Tunnelling isn't calculated again for the mean values without four-phonon scattering and with one isotope of each element, but is held at 0.48 W/(m K).", "By the fitted force constants, the lowest optical mode at Γ is 125 cm⁻¹, with 100% of its kinetic energy on F (61% on F3 and 39% on F2); and the lowest mode of the waves that double the cell, at q = (1/2, 0, 0), is 43 cm⁻¹, moving the atoms mostly along c, with 70% of its kinetic energy on Au and 25% on F (14% on F2 and 10% on F3). A mode can be low because its atoms are heavy, so these shares needn't show which atom is held most loosely.", "At 600 K its phonons are strongly damped. Heat then also shifts their frequencies, which is left out, and can change the value by a third or more.", "A separate calculation of its harmonic spectrum, by frozen waves, found no imaginary mode at its own wavevectors."]}, "run_times": {"this_property": ["Drawing of randomly displaced supercells: 1 s on 4 vCPUs (Intel Xeon).", "r²SCAN single point, 210 runs: from 4 s (21 atoms, 2×2×2 k-mesh) to 21 s (35 atoms, 16 k-points) on 4 vCPUs (AMD EPYC), summing to 39 min.", "r²SCAN DFPT permittivity and Born charges with their ground state (7 atoms, 168 k-points, further k-points of its own for the field's response): 17 s on 16 vCPUs (AMD EPYC).", "phono3py and FourPhonon, phonon Boltzmann transport with three-phonon scattering and randomly sampled four-phonon processes, after a fit of force constants to given forces (7 atoms, 1,815 three-phonon q-points): 11 min on 16 vCPUs (AMD EPYC).", "Together these used 5.6 vCPU-hours."]}}